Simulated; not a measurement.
{"formula": "ZnMn3N2", "space_group": "P6_3/mmc", "property": "relaxed structure and formation energy", "method": {"name": "r²SCAN", "program": "dft", "known_error": "On magnetic metals in our tests, it missed measured formation enthalpies by 0.08 eV per atom and volumes by 2% on average. Its competing phases and elements may have used any of our builds. Put on one zero, their energies agreed within 0.13 meV per atom in nine of ten, but about one magnetic run in fifty ended in another state."}, "notes": ["A learned potential took the relaxation's first steps, and DFT finished it. No distortion of lower symmetry was looked for, except any that an order of spins or orbitals brings, so the crystal may be unstable against one.", "The hull is built from a list of measured and predicted phases of these elements, in the same method. Most of those were relaxed by a learned potential and then loosely by DFT, which in a few left the potential's cell as it was.", "In our tests the cohesive energies of 22 transition metals missed by 0.4 eV per atom on average, and a compound carries its elements' errors in proportion.", "The states at the Fermi level are averaged over about 0.1 eV.", "A label such as Mn1 counts that element's sites, in the structure's order.", "The formation energy is relative to hcp Zn, antiferromagnetic δ-Mn (lower in r²SCAN than its usual form) and N₂ molecules.", "Our list of phases has no other structure of this formula, so none was compared.", "r²SCAN can give a metal moments that are too large, or that the real one lacks, and can choose the wrong order.", "r²SCAN's large moments on Mn made several metals' volumes over 5% too large in our tests."], "structure": {"cell": {"a": 2.913, "c": 17.974}, "sites": [["Zn", "2b", 0, 0, 0.25], ["Mn", "2a", 0, 0, 0], ["Mn", "4f", "1/3", "2/3", 0.1314], ["N", "4f", "1/3", "2/3", 0.5679]], "relaxed_in": "r²SCAN", "before_relaxation": {"source": "a calculated one from the Open Quantum Materials Database", "space_group": "P6_3/mmc", "cell": {"a": 2.814, "c": 17.62}, "sites": [["Zn", "2b", 0, 0, 0.25], ["Mn", "2a", 0, 0, 0], ["Mn", "4f", "1/3", "2/3", 0.1297], ["N", "4f", "1/3", "2/3", 0.5708]]}}, "values": {"formation_energy_eV_per_atom": -0.449, "energy_above_hull_meV_per_atom": 38, "cohesive_energy_eV_per_atom": 3.9, "band_gap_eV": 0.0, "states_at_fermi_level_per_eV_per_atom": 0.31, "unenhanced_sommerfeld_coefficient_mJ_per_K2_per_mol_of_atoms": 0.73, "density_g_per_cm3": 6.49, "volume_Å3_per_atom": 11.01, "magnetic_order": "antiferromagnetic", "kind_of_order_is_decided_in_this_method": true, "net_moment_μB_per_formula_unit": 0.0, "dimensions_of_bonding": 3, "is_polar": false, "nearest_neighbours_Å": {"Mn–N": 2.03, "Zn–Mn": 2.72}, "neighbours": {"Zn": "6 Mn at 2.72 Å and 6 Zn at 2.91 Å [anticuboctahedron]", "Mn1": "6 N at 2.08 Å and 12 Mn (6 at 2.90 and 6 at 2.91 Å) [MnN₆ octahedron]", "Mn2": "3 N at 2.03 Å, 3 Zn at 2.72 Å and 9 Mn (3 at 2.90 and 6 at 2.91 Å)", "N": "6 Mn (3 at 2.03 and 3 at 2.08 Å) [NMn₆ octahedron]"}, "lowest_mixture_of_other_formulas": [{"formula": "Mn3N2", "space_group": "I4/mmm", "share_of_atoms": 0.833, "formation_energy_eV_per_atom": -0.585, "structure_is_from": "the Materials Project"}, {"formula": "Zn", "share_of_atoms": 0.167}], "energy_above_that_mixture_meV_per_atom": 38}, "notes_on_the_results": {"notes": ["Through its 6 N, Mn1 shares edges with 12 Mn, and corners with 6 Mn (Mn–N–Mn 178°). Through its 3 N, Mn2 shares edges with 3 Mn, and corners with 9 Mn (Mn–N–Mn 92 to 178°). That count leaves out Zn.", "In its magnetic order, a distortion strains the crystal by up to 1.5% and shifts atoms by up to 0.08 Å, which is averaged out in the structure that is given. Before that averaging, Mn2 has 3 N (1 at 1.98 and 2 at 2.06 Å); Mn1 has 6 N (2 at 2.03 and 4 at 2.10 Å)."]}, "run_times": {"relaxation_and_ground_state": ["The learned potential PET-OMat, first guess at the structure, which DFT may not use (12 atoms): 12 s on 4 vCPUs (AMD EPYC).", "r²SCAN single point, 6 runs (12 atoms, spin-polarised): from 15 s (128 k-points) to 19 s (507 k-points, light settings) on 4 vCPUs (AMD EPYC), summing to 1.7 min.", "r²SCAN single point, 15 runs (spin-polarised): from 8 s (12 atoms, 507 k-points, light settings) to 21 s (24 atoms, 294 k-points, light settings) on 16 vCPUs, summing to 3.1 min.", "r²SCAN relaxation, 5 runs (spin-polarised): from 10 s (12 atoms, 867 k-points, 5 steps) to 53 s (24 atoms, 336 k-points, 7 steps) on 16 vCPUs (AMD EPYC), summing to 2.5 min.", "r²SCAN single point with band energies (24 atoms, 336 k-points, bands at 186 k-points, spin-polarised): 55 s on 16 vCPUs (AMD EPYC).", "Together these used 1.9 vCPU-hours."]}}